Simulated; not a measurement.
{"formula": "NaBaSbS3", "space_group": "P2_1/c", "property": "dielectric response", "method": {"name": "r²SCAN perturbation theory for the field, and r²SCAN+rVV10 finite displacements for the vibrations, at 0 K", "program": "dft", "known_error": "In our tests against measurements, in r²SCAN, electronic permittivities of main-group and closed-shell compounds were typically 4% too high (65 crystals), and static ones under 20 were 4% off (85, mostly measured at room temperature)."}, "notes": ["The indices and the reflectance, at normal incidence, hold well below the gap and above the vibrations, and the polarisability is by Clausius and Mossotti's relation. A single permittivity is a mean over directions, and the single index and the reflectance follow from the mean electronic permittivity. The principal indices are listed lowest first, and the birefringence is their spread.", "Tensors have x along a and y in the plane of a and b, and a Born tensor is that of the atom at its site's listed position, with a row for each direction of the field. An element's sites are numbered in the structure's order.", "The listed frequencies are harmonic, at Γ and transverse, with each degenerate set given once. Stability away from Γ wasn't calculated.", "The values leave out spin–orbit coupling.", "The remaining notes are on the crystal's structure and ground state.", "The gap in r²SCAN+rVV10 is typically 20 to 30% too narrow, by our tests."], "values": {"static_permittivity": 10.4, "electronic_permittivity": 5.15, "ionic_permittivity": 5.21, "refractive_index": 2.27, "principal_refractive_indices": [2.192, 2.269, 2.345], "birefringence": 0.154, "reflectance_below_the_gap": 0.151, "electronic_polarisability_Å3_per_formula_unit": 22.4, "static_permittivity_tensor": [[11.3, 0, 1.03], [0, 10.1, 0], [1.03, 0, 9.69]], "electronic_permittivity_tensor": [[5.36, 0, 0.28], [0, 5.15, 0], [0.28, 0, 4.95]], "born_charges_e": [{"site": "Na", "mean": 1.19, "tensor": [[1.15, 0.02, -0.04], [0, 1.38, 0], [-0.01, 0, 1.04]]}, {"site": "Ba", "mean": 2.64, "tensor": [[2.78, 0.09, 0.1], [-0.12, 2.33, 0.11], [-0.01, 0, 2.82]]}, {"site": "Sb", "mean": 2.28, "tensor": [[2.11, 0.09, 0.66], [0.34, 2.73, -0.15], [0.67, -0.02, 2.01]]}, {"site": "S1", "mean": -2.06, "tensor": [[-1.77, -0.13, -0.17], [0.12, -2.39, -0.87], [-0.01, -0.47, -2.03]]}, {"site": "S2", "mean": -1.99, "tensor": [[-1.21, -0.39, -0.22], [-0.15, -2.5, -0.53], [0.03, -0.45, -2.27]]}, {"site": "S3", "mean": -2.06, "tensor": [[-3.06, -0.06, -0.33], [0.03, -1.55, -0.07], [-0.66, -0.04, -1.58]]}], "infrared_active_frequencies_cm-1": [35, 46, 70, 74, 77, 82, 83, 94, 95, 105, 105, 119, 122, 130, 139, 146, 151, 155, 166, 187, 192, 201, 207, 211, 213, 224, 231, 289, 293, 303, 332, 335, 343], "permittivity_that_each_adds": [0.14, 0.01, 0.29, 0.17, 0.02, 0.42, 0.0, 0.05, 0.23, 0.01, 0.33, 0.31, 0.01, 0.41, 0.31, 0.02, 0.0, 0.04, 0.06, 0.06, 0.18, 0.33, 0.1, 0.03, 0.22, 0.18, 0.23, 0.52, 0.15, 0.23, 0.01, 0.1, 0.02], "other_optical_frequencies_cm-1": [47, 53, 57, 62, 65, 65, 69, 72, 84, 84, 97, 97, 103, 107, 115, 123, 136, 137, 144, 153, 155, 164, 187, 194, 204, 213, 215, 226, 235, 236, 288, 295, 306, 311, 339, 353], "highest_polar_longitudinal_frequency_cm-1": 351}, "structure": {"cell": {"a": 6.059, "b": 14.215, "c": 7.785, "beta": 105.29}, "sites": [["Na", "4e", 0.2471, 0.2098, 0.0674], ["Ba", "4e", 0.3319, 0.5816, 0.7266], ["Sb", "4e", 0.127, 0.5976, 0.1656], ["S", "4e", 0.1946, 0.0421, 0.8581], ["S", "4e", 0.2414, 0.7175, 0.3924], ["S", "4e", 0.2866, 0.1199, 0.3901]], "relaxed_in": "r²SCAN+rVV10", "starting_structure": "a measured one from the Crystallography Open Database"}, "ground_state": {"method": "r²SCAN+rVV10", "program": "dft", "energy_above_hull_meV_per_atom": 0, "magnetic_order": "none"}, "notes_on_the_results": {"notes": ["Of the 5.21 that the ions add to the mean permittivity, 0.52 comes from the vibration at 289 cm⁻¹ (kinetic energy 78% S and 22% Sb) and 0.42 from that at 82 cm⁻¹ (40% Sb, 36% Ba and 17% S). The lowest vibration that adds 0.1 or more is at 35 cm⁻¹ (45% Ba, 30% Sb and 21% S), and adds 0.14. The polar vibrations' mean frequency, weighted by what each adds and taken over inverse squares, is 108 cm⁻¹.", "The lowest optical vibration's kinetic energy is 45% Ba, 30% Sb and 21% S, and the highest one's 83% S and 15% Sb.", "The structure's symmetry forbids piezoelectricity."]}, "run_times": {"this_property": ["r²SCAN+rVV10 finite-difference Γ-point phonons with their ground state (24 atoms, 24 k-points): 6.7 min on 16 vCPUs (Intel Xeon).", "r²SCAN DFPT permittivity and Born charges with their ground state (24 atoms, 24 k-points, 90-point k-mesh for the density and further k-points of its own for the field's response): 4.9 min on 16 vCPUs (Intel Xeon).", "Together these used 3.1 vCPU-hours."]}}